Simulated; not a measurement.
{"formula": "In2ZrF11", "space_group": "Ibam", "property": "magnetic ground state among collinear orders", "method": {"name": "r²SCAN", "program": "dft", "known_error": "On insulators without a U in our tests, it told rightly whether a magnet has a net moment or is an antiferromagnet in 124 of 135, missed measured ordered moments by 0.4 μB on average, and gave an order to 9 of 22 that really have none. Its competing phases and elements may have used any of our builds. Put on one zero, their energies agreed within 0.13 meV per atom in nine of ten, but about one magnetic run in fifty ended in another state."}, "notes": ["The moments are spins alone, and a site's is that within a sphere whose radius is about 0.4 of its atom's shortest bond.", "A label such as F1 counts that element's sites, in the structure's order.", "This is the lowest state found from eight collinear starts.", "Where the moments lie on non-metals, the gap in r²SCAN can be far narrower than a hybrid functional's."], "caution": "Some of these results are doubtful; see the notes after them.", "structure": {"cell": {"a": 7.8, "b": 9.807, "c": 10.315}, "sites": [["In", "8j", 0.1659, 0.3049, 0], ["Zr", "4a", 0, 0, 0.25], ["F", "4d", 0.5, 0, 0], ["F", "8j", 0.1066, 0.6899, 0], ["F", "16k", 0.0978, 0.1665, 0.1453], ["F", "16k", 0.2089, 0.0734, 0.364]], "relaxed_in": "r²SCAN", "starting_structure": "a calculated one from the Alexandria database"}, "values": {"magnetic_order": "ferromagnetic", "kind_of_order_is_decided_in_this_method": false, "net_moment_μB_per_formula_unit": 1.0, "magnetisation_T": 0.059, "site_moments_μB": {"F1": 0.58, "F2": 0.2}}, "ground_state": {"method": "r²SCAN", "program": "dft", "energy_above_hull_meV_per_atom": 81}, "notes_on_the_results": {"notes": ["The lowest orders that were compared lie within 1 meV per magnetic atom of each other, so in this method the crystal would order only below about 10 K, if at all, unless other pairs of spins couple more strongly.", "The magnetic order is undecided, since the lowest states are too close to rank with confidence. One of them has opposed spins and no net moment, and the values are for another."]}}